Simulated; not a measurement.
{"formula": "ScMg2Ni", "space_group": "I4/mmm", "property": "electric field gradients and quadrupole couplings", "method": {"name": "r²SCAN", "program": "dft", "known_error": "In our tests on 74 crystals, 83 quadrupole couplings of various elements lay typically 10% from the measured ones, and within 25% four times in five, though small ones can be far off."}, "notes": ["The gradients are for atoms at rest. Vzz is the tensor's principal value of largest size. A coupling is the size of eQVzz/h, for the isotope's tabulated quadrupole moment Q (Stone, IAEA, INDC(NDS)-0833, 2021). A site's number counts its element's sites in the structure's order."], "caution": "Some of these results are doubtful; see the notes after them.", "structure": {"cell": {"a": 4.456, "c": 15.136}, "sites": [["Sc", "4e", 0, 0, 0.157], ["Mg", "4c", 0, 0.5, 0], ["Mg", "4e", 0, 0, 0.3529], ["Ni", "4d", 0, 0.5, 0.25]], "relaxed_in": "r²SCAN", "starting_structure": "a calculated one from the Alexandria database"}, "values": {"sites": {"Sc": {"Vzz_1e21_V_per_m2": 1.21, "asymmetry": 0.0, "Vzz_axis": "along c", "isotope": "45Sc", "quadrupole_coupling_size_MHz": 6.41, "highest_NQR_line_MHz": 1.37}, "Mg1": {"Vzz_1e21_V_per_m2": 0.31, "asymmetry": 0.87, "isotope": "25Mg", "quadrupole_coupling_size_MHz": 1.5, "highest_NQR_line_MHz": 0.406}, "Mg2": {"Vzz_1e21_V_per_m2": 0.62, "asymmetry": 0.0, "isotope": "25Mg", "quadrupole_coupling_size_MHz": 2.97, "highest_NQR_line_MHz": 0.892}, "Ni": {"Vzz_1e21_V_per_m2": null}}}, "ground_state": {"method": "r²SCAN", "program": "dft", "energy_above_hull_meV_per_atom": 48, "magnetic_order": "none"}, "notes_on_the_results": {"notes": ["In 10²¹ V/m², Vzz comes out as +0.14 (asymmetry 0.00) at Ni. That isn't given as a value, since it changes much with the k-points.", "At Mg1 and Mg2, a coarser mesh of k-points may change the gradient by up to a quarter, or by 0.04 × 10²¹ V/m² where it is small.", "Where the asymmetry is near 1, Vzz's sign and axis say little."]}, "run_times": {"this_property": ["r²SCAN single point with electric field gradients (8 atoms, 2,700 k-points): 10 s on 16 vCPUs (AMD EPYC).", "r²SCAN single point with electric field gradients (8 atoms, 1,200 k-points): 23 s on 4 vCPUs (AMD EPYC).", "Together these used 4.2 vCPU-minutes."]}}